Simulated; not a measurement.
{"formula": "AlF3", "space_group": "P4/nmm", "property": "point defect", "of": {"defect": "interstitial Li"}, "method": {"name": "DD-RSH-CAM supercell at one k-point, with the atoms held where r²SCAN left them after a search in PBEsol, and corrected for its size", "program": "VASP 6.6.1, with our DFT code for the band gap and the permittivities, and pydefect 0.10.1 for the correction", "known_error": "This sort of defect wasn't checked systematically, but donors' levels deeper than 0.1 eV were 0.4 eV from measured ones on average, and anion vacancies' 0.2 eV."}, "notes": ["Charges from +1 to −1 were calculated, in a supercell of 128 atoms whose images lie 12.5 Å apart. There, at one mean-value k-point, away from Γ, VASP relaxed eight defect structures with PBEsol, and then, with r²SCAN, the best at each charge that the defect held. A relaxation stops, often at its first step in the second functional, once it is predicted to gain under 4 meV more in the first or 8 meV in the second, and that gain is counted. One that runs out of steps may have up to 50 meV left. The size correction (after Kumagai and Oba) uses a static permittivity of 4.4 to 4.8 by axis.", "Only its likeliest places were calculated, so a lower one may have been missed. Only the nearest neighbours are listed, so longer bonds may be left out.", "In our tests on seven alkali halides, DD-RSH-CAM's gap was within 0.45 eV of the measured one in five, and 0.8 and 1.3 eV too wide in the two fluorides. So this gap may be too wide, and levels may lie nearer one edge or both than is given.", "The remaining notes are on the crystal's structure and ground state.", "A real form can lie above another if it is made at high pressure or temperature. DFT can also misrank two forms, as r²SCAN puts rutile above anatase, and hcp Co above bcc.", "The gap of a halide in r²SCAN is typically 25 to 35% too narrow, by our tests."], "caution": "Some of these results are doubtful; see the notes after them.", "structure": {"origin_choice": 2, "cell": {"a": 10.2, "c": 7.188}, "sites": [["Al", "2c", 0.25, 0.25, 0.0907], ["Al", "2c", 0.25, 0.25, 0.5876], ["Al", "4d", 0, 0, 0], ["Al", "8i", 0.25, 0.5864, 0.6715], ["F", "2c", 0.25, 0.25, 0.3378], ["F", "2c", 0.25, 0.25, 0.8412], ["F", "4f", 0.75, 0.25, 0.2448], ["F", "8h", 0.1267, 0.8733, 0.5], ["F", "8i", 0.25, 0.0764, 0.5887], ["F", "8j", 0.1212, 0.1212, 0.0909], ["F", "16k", 0.0516, 0.6225, 0.1629]], "relaxed_in": "r²SCAN", "starting_structure": "a measured one from the Crystallography Open Database"}, "values": {"host_band_gap_eV": 15.29, "stable_charges": [1, 0], "further_charges_may_be_stable": true, "transition_levels": [{"charges": "+1/0", "above_valence_band_eV": 13.65, "below_conduction_band_eV": 1.64}]}, "ground_state": {"method": "r²SCAN", "program": "our DFT code", "energy_above_hull_meV_per_atom": 23, "magnetic_order": "none"}, "notes_on_the_results": {"notes": ["VASP then ran DD-RSH-CAM on two of the defect's structures and on the perfect cell, with the atoms held. Those are the states that were stable in r²SCAN or might become so, and the hybrid hasn't tested any other charge. The valence-band top is the perfect cell's highest level, moved by r²SCAN's step from its k-point to the true top, and the gap of 15.3 eV is DD-RSH-CAM's by our DFT code. DD-RSH-CAM's share of exact exchange falls from 100% at short range to 54% at long range, which is the inverse of the crystal's electronic permittivity, and is half way between at 0.3 Å.", "As the Fermi level rises through the gap, the defect's charge goes from +1 to 0. (+1/0) lies 13.65 eV above the valence-band top and 1.64 eV below the conduction-band bottom. No negative state was found to be stable in the gap (but no starting structure put a second electron into the first one's distortion).", "Counting from the valence-band top, the study from r²SCAN's energies, in HSE06's gap of 10.0 eV, has (+1/0) at 8.30 eV. That puts (+1/0) 1.73 eV below HSE06's conduction-band bottom. That study's energy at a charge of 0 isn't plain r²SCAN's, whose self-interaction tends to spread a carrier. The trapped electron's energy is taken from its orbital, as calculated in the same structure without that carrier. Not all of that study's levels are settled.", "At a charge of +1, it has 7 F at 2.02 to 2.44 Å. At a charge of 0, with one unpaired electron and 57% of the atoms' spin on one Al, it has 3 F at 1.80 to 2.15 Å.", "At a charge of 0, DD-RSH-CAM leaves a force of 0.7 eV/Å, net of any in the perfect cell, on an atom, so that state might gain up to some tenths of an eV by relaxing. With self-interaction taken out, the study in r²SCAN traps an electron 1.73 eV from the conduction-band bottom, at a charge of 0. Methods can differ by half an eV or more on such a carrier, even on one structure.", "The remaining notes are on the crystal's structure and ground state.", "The crystal lies 23 meV per atom above another structure of this formula, a measured one (COD 1000467) in space group R-3c."]}, "run_times": {"this_property": ["Our DFT code, r²SCAN DFPT permittivity and Born charges with their ground state (64 atoms, 16 k-points, further k-points of its own for the field's response): 49 s on 4 vCPUs (AMD EPYC 9R45).", "Our DFT code, RPA@r²SCAN dielectric matrix at one q-point with its ground state (64 atoms, 2 k-points, 3,120 empty bands, 100 eV screening cutoff): 7.5 min on 16 vCPUs (AMD EPYC).", "Our DFT code, DD-RSH-CAM single point (64 atoms, 8 k-points): 2.7 min on 32 vCPUs (AMD EPYC).", "Our DFT code, r²SCAN single point (64 atoms, 16 k-points): 34 s on 4 vCPUs (AMD EPYC).", "Our DFT code, HSE06 single point (64 atoms, 8 k-points): 1.8 min on 32 vCPUs (AMD EPYC).", "Our DFT code, r²SCAN single point with band energies (64 atoms, 36 k-points, bands at 4 k-points): 17 s on 16 vCPUs (AMD EPYC).", "Our DFT code, r²SCAN DFPT Γ-point phonons, permittivity and Born charges with their ground state (64 atoms, 16 k-points, further k-points of its own for the field's response): 3.8 min on 16 vCPUs (AMD EPYC).", "pydefect, finite-size charge corrections, 16 runs: 2 to 3 s each on 4 vCPUs (AMD EPYC), summing to 34 s.", "Its runs, timed or not, include those on the perfect crystal, and the semilocal search for the defect's structures."]}}